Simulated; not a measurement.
{"material": "Pm-3m FeNi₃(100) on Pm-3m MgAu(100)", "family": "joints between two conductors", "design": {"substrate": "MgAu", "film": "FeNi3", "fit": 1}, "method": "One abrupt interface between two stoichiometric slabs in vacuum, at 0 K, with the film strained to the substrate. Indices are on the axes of each space group's standard setting. Each crystal was relaxed beforehand in r²SCAN+rVV10 in VASP. The learned potential PET-MAD ranked its faces and endings, and with D3 chose the arrangement, and but for magnetic metals and some other magnets set the film's thinning and inner displacements and each slab's far face, which DFT holds as they are. r²SCAN+rVV10 in our DFT code (PAW, 480 eV, dipole correction) relaxed up to 6 Å on each side of the interface, and the same atoms of each slab alone, for up to three pairs of endings. The values are those of the pair with the highest work of separation less the cost of its two cuts, which is the potential's less what the bare slabs gain in DFT.", "check_against_measurements": {"summary": "The works were compared with published values for 30 pairs. The 6 pairs of solid elements, whose values rest on estimated surface energies, were 0.27 J/m² off (root mean square), but the 24 of a metal on a carbide, nitride or boride, mostly measured as liquid drops and then raised by 28% (the median by which the solid metals' calculated surface energies exceed their liquids' measured surface tensions), were 1.3 J/m² too high on average, and their differences hardly beat predicting none (1.15 against 1.26 J/m²). The work functions of 41 faces, nearly all of elements, were 0.31 eV off, and 0.11 eV too low on average. Works between other compounds, and the distance, are unchecked. About a fifth of the library was added after this comparison: most of its magnets, ordered alloys and semimetals, every crystal of over 24 atoms, and those with Pr, Nd or a noble gas.", "properties": {"work of separation": {"bar": "missed, with an error in a change of 1.18 J/m², against a bar of 0.45 and 1.44 for predicting no change", "least_change_taken_as_resolved": "1.45 J/m²"}, "contact potential": {"bar": "missed, with an error in a change of 0.41 eV, against a bar of 0.30 and 0.82 for predicting no change", "least_change_taken_as_resolved": "0.45 eV"}}}, "warnings": ["Nothing tests how far the two crystals would react in time, or whether this interface could be grown. Other faces, endings or oxygen contents can give very different values."], "substrate": {"formula": "MgAu", "space_group": "Pm-3m", "lattice_lengths_A": [3.253, 3.253, 3.253], "face": "(100)", "cells_in_the_ending": 1, "outer_planes_before_relaxing": "Au, Mg at 1.6 Å", "on_the_relaxed_bare_face": "each element's outermost atom lies at a depth of 0.0 Å for Au and 1.5 Å for Mg", "bare_work_function_eV": 4.81}, "film": {"formula": "FeNi3", "space_group": "Pm-3m", "lattice_lengths_A": [3.505, 3.505, 3.505], "face": "(100)", "cells_in_the_ending": 1, "outer_planes_before_relaxing": "FeNi, Ni₂ at 1.8 Å", "on_the_relaxed_bare_face": "each element's outermost atom lies at a depth of 0.0 Å for Fe and 0.1 Å for Ni", "note": "The lattice lengths are the unstrained crystal's, and the bare levels the strained film's.", "bare_work_function_eV": 4.7}, "fit": "4 cells of FeNi₃(100) on 5 of MgAu(100), with [001] along [012], in 52.9 Å² and 104 atoms; the film is strained by +3.8% and +3.8% in the plane and −4.2% along its normal", "values": {"work_of_separation_J_per_m2": 2.92, "shortest_distance_across_A": 2.46, "contact_potential_eV": -0.11}, "standard_errors": {"work_of_separation_J_per_m2": 0.11, "contact_potential_eV": 0.68, "shortest_distance_across_A": 0.02}, "definitions": {"work_of_separation_J_per_m2": "The energy to part the interface into two relaxed slabs, with the film still strained.", "shortest_distance_across_A": "The shortest distance between an atom of the substrate and one of the film.", "contact_potential_eV": "The film's work function less the substrate's, on the bare faces that join.", "standard_errors": "Rough allowances for tied endings, a field in a slab, charge in r²SCAN's bands or a semimetal's gap on the k-mesh. They aren't statistical, and leave out the method's own error."}, "search": ["the learned potential PET-MAD, with D3's dispersion, relaxed 32 placings of 4 pairs of endings, and has a work of separation of 3.09 J/m² for this one", "MgAu ends, before relaxing and in one cell of its face, in Au, Mg at 1.6 Å", "FeNi₃ ends, before relaxing and in one cell of its face, in FeNi, Ni₂ at 1.8 Å", "the potential has no spin, and was given Cr in place of Fe", "in the search, ferromagnetic FeNi₃ kept its bulk's structure throughout"], "other_endings": ["in the same DFT with MgAu ending in Mg, Au at 1.6 Å and FeNi₃ ending in Ni₂, FeNi at 1.8 Å, which ranks 0.17 J/m² behind: contact potential +1.26 eV and work of separation 2.70 J/m², with a bare work function of 3.43 eV for MgAu, a bare work function of 4.69 eV for FeNi₃ and Ni–Mg nearest across (its joined cell's furthest atom, of Au, moved 1.80 Å; less sure, for a rearranged joined cell and the start of a reaction or of mixing)", "in the same DFT with MgAu ending in Mg, Au at 1.6 Å, which ranks 0.50 J/m² behind: contact potential +1.27 eV and work of separation 2.43 J/m², with a bare work function of 3.43 eV for MgAu and Ni–Mg nearest across (its joined cell's furthest atom, of Mg, moved 0.28 Å)", "another pair of endings ties with the first, in this ranking or in the potential's alone, so its values could have come first"], "bonding": "shortest distance across 2.46 Å (Ni–Au, the film's atom first); contacts within 1.17 times their covalent radii and 0.7 Å of both atoms' shortest: Ni–Au 13.2 per nm² at 2.46–2.80 Å, Fe–Au 15.1 per nm² at 2.48–3.03 Å", "structure": {"cell_A": [[3.253, 6.507, 0.0], [-6.507, 3.253, 0.0], [0.0, 0.0, 38.4]], "symbols": "Mg Au Mg Au Mg Au Mg Au Mg Au Mg Au Mg Au Mg Au Mg Au Mg Au Mg Au Mg Au Mg Au Mg Au Mg Au Mg Au Mg Au Mg Au Mg Au Mg Au Ni Ni Fe Ni Ni Ni Fe Ni Ni Ni Fe Ni Ni Ni Fe Ni Ni Ni Fe Ni Ni Ni Fe Ni Ni Ni Fe Ni Ni Ni Fe Ni Ni Ni Fe Ni Ni Ni Fe Ni Ni Ni Fe Ni Ni Ni Fe Ni Ni Ni Fe Ni Ni Ni Fe Ni Ni Ni Fe Ni Ni Ni Fe Ni", "substrate_atoms": 40, "positions_from_the_learned_potential_A": [[-3.26, 3.25, 6.66], [-1.63, 4.88, 8.13], [-3.25, 3.25, 9.83], [-1.63, 4.88, 11.43], [-3.26, 3.28, 13.06], [-1.5, 4.86, 14.72], [-3.3, 3.28, 16.1], [-1.73, 4.99, 17.76], [-3.26, 6.51, 6.66], [-1.63, 8.13, 8.13], [-3.25, 6.51, 9.83], [-1.63, 8.13, 11.43], [-3.25, 6.47, 13.07], [-1.62, 8.07, 14.62], [-3.25, 6.45, 16.22], [-1.62, 8.05, 17.96], [3.25, 6.51, 6.66], [-4.88, 4.88, 8.13], [-0.0, 0.0, 9.83], [-4.88, 4.88, 11.43], [-3.26, 9.74, 13.07], [-5.0, 4.96, 14.69], [-0.01, 0.01, 16.26], [-4.84, 4.59, 17.76], [-0.0, 3.25, 6.66], [1.63, 4.88, 8.13], [-0.0, 3.25, 9.83], [1.63, 4.88, 11.43], [-0.01, 3.27, 13.04], [1.6, 4.85, 14.72], [0.01, 3.22, 16.59], [1.87, 4.87, 17.73], [-0.0, 6.51, 6.66], [-1.63, 1.63, 8.13], [-0.0, 6.51, 9.83], [-1.63, 1.63, 11.43], [0.04, 6.51, 13.06], [-1.6, 1.66, 14.7], [0.07, 6.52, 16.4], [-2.0, 1.94, 17.95], [-1.46, 7.96, 31.74], [-0.64, 5.52, 31.74], [-2.27, 6.33, 30.06], [0.17, 7.14, 30.06], [-1.46, 7.96, 28.38], [-0.64, 5.52, 28.38], [-2.27, 6.33, 26.7], [0.17, 7.14, 26.7], [-1.46, 7.96, 25.02], [-0.64, 5.52, 25.02], [-2.27, 6.33, 23.34], [0.17, 7.14, 23.34], [-1.46, 7.96, 21.66], [-0.64, 5.52, 21.66], [-2.27, 6.33, 19.98], [0.17, 7.14, 19.98], [-3.08, 4.7, 31.74], [-2.27, 2.26, 31.74], [-3.9, 3.08, 30.06], [-1.46, 3.89, 30.06], [-3.08, 4.7, 28.38], [-2.27, 2.26, 28.38], [-3.9, 3.08, 26.7], [-1.46, 3.89, 26.7], [-3.08, 4.7, 25.02], [-2.27, 2.26, 25.02], [-3.9, 3.08, 23.34], [-1.46, 3.89, 23.34], [-3.08, 4.7, 21.66], [-2.27, 2.26, 21.66], [-3.9, 3.08, 19.98], [-1.46, 3.89, 19.98], [1.8, 6.33, 31.74], [-3.9, 7.14, 31.74], [0.98, 4.7, 30.06], [-3.08, 8.77, 30.06], [1.8, 6.33, 28.38], [-3.9, 7.14, 28.38], [0.98, 4.7, 26.7], [-3.08, 8.77, 26.7], [1.8, 6.33, 25.02], [-3.9, 7.14, 25.02], [0.98, 4.7, 23.34], [-3.08, 8.77, 23.34], [1.8, 6.33, 21.66], [-3.9, 7.14, 21.66], [0.98, 4.7, 19.98], [-3.08, 8.77, 19.98], [0.17, 3.08, 31.74], [-5.52, 3.89, 31.74], [-0.64, 1.45, 30.06], [-4.71, 5.52, 30.06], [0.17, 3.08, 28.38], [-5.52, 3.89, 28.38], [-0.64, 1.45, 26.7], [-4.71, 5.52, 26.7], [0.17, 3.08, 25.02], [-5.52, 3.89, 25.02], [-0.64, 1.45, 23.34], [-4.71, 5.52, 23.34], [0.17, 3.08, 21.66], [-5.52, 3.89, 21.66], [-0.64, 1.45, 19.98], [-4.71, 5.52, 19.98]], "relaxed_positions_A": [[-3.26, 3.25, 6.66], [-1.63, 4.88, 8.13], [-3.25, 3.25, 9.83], [-1.63, 4.88, 11.43], [-3.25, 3.27, 13.06], [-1.51, 4.88, 14.72], [-3.31, 3.3, 16.13], [-1.65, 4.93, 17.75], [-3.26, 6.51, 6.66], [-1.63, 8.13, 8.13], [-3.25, 6.51, 9.83], [-1.63, 8.13, 11.43], [-3.25, 6.49, 13.06], [-1.62, 8.1, 14.68], [-3.22, 6.47, 16.2], [-1.61, 8.04, 17.92], [3.25, 6.51, 6.66], [-4.88, 4.88, 8.13], [-0.0, 0.0, 9.83], [-4.88, 4.88, 11.43], [-3.26, 9.75, 13.08], [-4.96, 4.93, 14.68], [0.01, 0.07, 16.32], [-4.82, 4.81, 17.78], [-0.0, 3.25, 6.66], [1.63, 4.88, 8.13], [-0.0, 3.25, 9.83], [1.63, 4.88, 11.43], [-0.0, 3.27, 13.05], [1.63, 4.88, 14.74], [0.02, 3.24, 16.43], [1.89, 4.86, 17.76], [-0.0, 6.51, 6.66], [-1.63, 1.63, 8.13], [-0.0, 6.51, 9.83], [-1.63, 1.63, 11.43], [0.03, 6.52, 13.07], [-1.6, 1.66, 14.73], [0.1, 6.52, 16.39], [-1.97, 1.97, 17.97], [-1.47, 7.94, 31.69], [-0.65, 5.5, 31.69], [-2.28, 6.31, 30.01], [0.16, 7.13, 30.01], [-1.47, 7.94, 28.33], [-0.65, 5.5, 28.33], [-2.28, 6.31, 26.65], [0.16, 7.13, 26.65], [-1.47, 7.94, 24.97], [-0.65, 5.5, 24.97], [-2.28, 6.33, 23.3], [0.15, 7.12, 23.29], [-1.46, 7.95, 21.58], [-0.69, 5.51, 21.61], [-2.31, 6.29, 19.89], [0.14, 7.1, 19.89], [-3.09, 4.69, 31.69], [-2.28, 2.25, 31.69], [-3.91, 3.06, 30.01], [-1.47, 3.87, 30.01], [-3.09, 4.69, 28.33], [-2.28, 2.25, 28.33], [-3.91, 3.06, 26.65], [-1.47, 3.87, 26.65], [-3.09, 4.69, 24.97], [-2.28, 2.25, 24.97], [-3.89, 3.04, 23.3], [-1.48, 3.87, 23.3], [-3.08, 4.67, 21.64], [-2.28, 2.22, 21.59], [-3.92, 3.14, 19.84], [-1.47, 3.81, 20.01], [1.79, 6.31, 31.69], [-3.91, 7.13, 31.69], [0.97, 4.69, 30.01], [-3.09, 8.75, 30.01], [1.79, 6.31, 28.33], [-3.91, 7.13, 28.33], [0.97, 4.69, 26.65], [-3.09, 8.75, 26.65], [1.79, 6.31, 24.97], [-3.91, 7.13, 24.97], [0.97, 4.7, 23.29], [-3.09, 8.76, 23.3], [1.78, 6.33, 21.58], [-3.9, 7.16, 21.65], [0.85, 4.65, 20.01], [-3.13, 8.74, 19.94], [0.16, 3.06, 31.69], [-5.53, 3.87, 31.69], [-0.65, 1.43, 30.01], [-4.72, 5.5, 30.01], [0.16, 3.06, 28.33], [-5.53, 3.87, 28.33], [-0.65, 1.43, 26.65], [-4.72, 5.5, 26.65], [0.16, 3.06, 24.97], [-5.53, 3.87, 24.97], [-0.67, 1.42, 23.3], [-4.71, 5.49, 23.3], [0.14, 3.05, 21.67], [-5.51, 3.84, 21.63], [-0.46, 1.4, 19.91], [-4.7, 5.56, 20.12]], "largest_force_eV_per_A": 0.072}, "run_times": ["structure search with the learned potential PET-MAD and D3 (104 atoms): 136 s on 16 vCPUs (AMD EPYC).", "r²SCAN+rVV10 relaxation of a slab in our DFT code, 7 runs (40 to 104 atoms): 38 to 1,005 s each on 16 vCPUs (AMD EPYC, Intel Xeon).", "r²SCAN+rVV10 single point of a slab in our DFT code, 3 runs (104 atoms): 458 to 734 s each on 60 vCPUs (AMD EPYC, Intel Xeon).", "r²SCAN+rVV10 single point of a slab in our DFT code, 4 runs (40 to 64 atoms): 47 to 612 s each on 16 vCPUs (AMD EPYC, Intel Xeon)."]}